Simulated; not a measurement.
{"formula": "C13H10N2O2", "space_group": "P-1", "property": "spin–orbit splittings at the band edges", "method": {"name": "r²SCAN with spin–orbit coupling", "program": "dft", "known_error": "In our tests on 11 semiconductors with no atom heavier than tellurium, r²SCAN's split-off energies were typically 5% under the measured ones (in Carrier and Wei, arXiv:cond-mat/0403409), while its gaps are usually too narrow, and its spin splittings have had only one test against measurement (Sakano et al., arXiv:1205.3005)."}, "notes": ["The bands, and so the gap, were made self-consistent with spin–orbit coupling, with no atom moved.", "The crystal has an inversion, which with time reversal keeps every level twofold, so no band's spins are split.", "Coordinates of k are in the reciprocal axes of the conventional cell.", "The remaining notes are on the crystal's structure and ground state.", "In a crystal of molecules, the gap in r²SCAN+rVV10 was typically 35 to 45% narrower than by G₀W₀ in our tests."], "values": {"r²SCAN_gap_without_the_coupling_eV": 3.22, "r²SCAN_gap_with_the_coupling_eV": 3.22, "valence_top_at": "Γ", "conduction_bottom_at": "near k = (0.5, 0.33, 0.08)", "valence_spin_splitting_meV": 0, "valence_spin_splitting_coefficient_α_eV_Å": 0, "conduction_spin_splitting_meV": 0, "conduction_spin_splitting_coefficient_α_eV_Å": 0}, "structure": {"cell": {"a": 7.314, "b": 7.349, "c": 11.29, "alpha": 87.39, "beta": 77.66, "gamma": 62.1}, "sites": [["C", "2i", 0.0444, 0.2927, 0.1286], ["C", "2i", 0.0758, 0.2168, 0.7944], ["C", "2i", 0.0824, 0.2857, 0.6772], ["C", "2i", 0.0791, 0.7998, 0.6744], ["C", "2i", 0.1018, 0.6294, 0.3685], ["C", "2i", 0.1222, 0.1247, 0.3495], ["C", "2i", 0.1156, 0.7653, 0.1397], ["C", "2i", 0.1172, 0.7167, 0.7854], ["C", "2i", 0.2458, 0.2183, 0.1526], ["C", "2i", 0.2752, 0.2685, 0.6037], ["C", "2i", 0.2839, 0.1341, 0.2636], ["C", "2i", 0.2852, 0.617, 0.295], ["C", "2i", 0.4223, 0.2268, 0.0631], ["H", "2i", 0.0143, 0.3587, 0.0428], ["H", "2i", 0.1032, 0.5759, 0.4591], ["H", "2i", 0.1307, 0.8192, 0.0489], ["H", "2i", 0.1549, 0.0564, 0.4347], ["H", "2i", 0.2066, 0.8055, 0.6072], ["H", "2i", 0.2148, 0.1481, 0.8333], ["H", "2i", 0.2711, 0.664, 0.8066], ["H", "2i", 0.4303, 0.5537, 0.3281], ["H", "2i", 0.4401, 0.0787, 0.2819], ["H", "2i", 0.5004, 0.3179, 0.9069], ["O", "2i", 0.3691, 0.3191, 0.9633], ["O", "2i", 0.3983, 0.8457, 0.9188], ["N", "2i", 0.2924, 0.6834, 0.1828], ["N", "2i", 0.4303, 0.2545, 0.5424]], "relaxed_in": "r²SCAN+rVV10", "starting_structure": "a measured one from the Crystallography Open Database"}, "ground_state": {"method": "r²SCAN+rVV10", "program": "dft", "energy_above_hull_meV_per_atom": 234, "magnetic_order": "none"}, "notes_on_the_results": {"notes": ["Without the coupling, neither edge is a threefold level that lies clear of the other bands, so no split-off energy is given.", "The remaining notes are on the crystal's structure and ground state.", "Its volume ends 10% smaller than in the measured structure from which it began. The calculation leaves out thermal and zero-point expansion."]}, "run_times": {"this_property": ["r²SCAN single point, 2 runs (54 atoms): 8 s (18 k-points) and 17 s (75 k-points) on 16 vCPUs (AMD EPYC).", "r²SCAN single point with band energies, 2 runs (54 atoms, 18 k-points): 11 s (bands at 45 k-points) and 18 s (bands at 87 k-points) on 16 vCPUs (AMD EPYC).", "r²SCAN+SOC single point with band energies (54 atoms, 18 k-points, with a search for the band edges over many further k-points): 67 s on 16 vCPUs (AMD EPYC).", "Together these used 32 vCPU-minutes."]}}